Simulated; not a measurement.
{"material": "amorphous Ta₀.₉La₀.₁O₂.₄ on GaN", "family": "amorphous insulators on GaN and silicon carbide", "design": {"channel": "GaN", "host": "Ta", "guest": "La", "share": 0.1, "nitrogen": 0}, "what": "one cell of amorphous Ta₀.₉La₀.₁O₂.₄", "formula": "La3Ta27O72", "method": "Quenched from the melt with the learned potential PET-MAD, which also gave the vibrations, and relaxed with its cell in r²SCAN (our DFT code). The gap with vibrations is from one snapshot, so its difference from the gap at rest is noisy. A gap is at Γ. It passes over one filled level for every 20 anions, and up to as many empty ones that are spread over fewer than ten atoms. The optical permittivity is from r²SCAN in VASP.", "check_against_measurements": {"summary": "Barriers for holes were compared with 18 photoemission values from three groups, mostly of simple oxides on GaN. A change of insulator within one group's values was 0.63 eV off, against 1.03 eV for predicting no change, but among the metal oxides alone it was hardly better than predicting no change. Barriers for electrons failed the same check (1.6 eV off, no better than no change), and oxynitrides, the interface's own dipole and the other properties are unchecked.", "properties": {"barrier for holes": {"bar": "missed, with an error in a change of 0.63 eV, where 0.5 was allowed and predicting no change gives 1.03", "least_change_taken_as_resolved": "0.65 eV"}}, "failed": {"barrier for electrons": "an error in a change of 1.63 eV, against a bar of 0.50 and 1.60 for predicting no change"}}, "known_limit": "Against 12 measured cases on GaN and SiC, ten of this method's conduction edges were within about 0.8 eV, as often high as low. MgO's was about 3 eV too low, and that of an oxide of Al and Ti 1.5 eV too high. So a change in the barrier for electrons between insulators was no better than predicting none.", "caveats": ["By our own rule, a cell is partly crystallised if its cations' strongest Bragg peak is over half a perfect crystal's. Glassy ones have 0.15 to 0.4 of it, and some lie between.", "The hybrid's gaps of these glasses can miss those of real films by about 2 eV either way. Silica's is 9.9 eV against a measured 8.9 (Afanas'ev and Stesmans, 2000), and MgO's barriers on GaN are 2.3 eV for holes and 0.1 for electrons, against a measured 1.2 and 2.8 (Supardan and colleagues, 2019)."], "quench_ps": 14.1, "partly_crystallised": false, "density_g_cm3": 6.761, "optical_permittivity_zz": 3.887, "gap_ev": {"r2scan": 4.005, "hse06": 5.079, "dielectric_dependent_pbe0": 5.917, "dielectric_dependent_pbe0_with_vibrations": 5.762}, "cations": {"La": {"anions_around": 8.0, "median_bond_angstrom": 2.567}, "Ta": {"anions_around": 5.481, "median_bond_angstrom": 1.956}}, "largest_force_left_ev_angstrom": 0.03, "structure_from_learned_potential": {"lattice_angstrom": [[11.617, 0.0, 0.0], [0.0, 11.617, 0.0], [0.0, 0.0, 11.617]], "sites_fractional": [["La", 0.9001, 0.819, 0.8388], ["O", 0.5321, 0.3118, 0.6498], ["Ta", 0.1177, 0.0751, 0.245], ["O", 0.6192, 0.989, 0.1107], ["Ta", 0.4054, 0.5891, 0.2702], ["O", 0.8449, 0.8501, 0.4785], ["O", 0.7154, 0.3645, 0.5127], ["Ta", 0.8589, 0.9889, 0.3957], ["O", 0.4585, 0.1963, 0.0131], ["O", 0.2339, 0.1462, 0.5758], ["O", 0.2297, 0.1425, 0.9138], ["Ta", 0.716, 0.8505, 0.1324], ["O", 0.2521, 0.6355, 0.2599], ["O", 0.1765, 0.4551, 0.6588], ["O", 0.6693, 0.5213, 0.986], ["Ta", 0.8507, 0.2014, 0.9049], ["Ta", 0.3087, 0.2744, 0.9676], ["Ta", 0.3896, 0.7689, 0.0357], ["La", 0.5314, 0.36, 0.4001], ["Ta", 0.0185, 0.4114, 0.646], ["O", 0.7274, 0.6867, 0.1797], ["O", 0.009, 0.7704, 0.6199], ["O", 0.1815, 0.4597, 0.3976], ["O", 0.8278, 0.2482, 0.7536], ["O", 0.062, 0.7301, 0.4005], ["O", 0.4581, 0.7442, 0.2849], ["O", 0.226, 0.8183, 0.6878], ["O", 0.0117, 0.2261, 0.9097], ["O", 0.0321, 0.6774, 0.1522], ["Ta", 0.2937, 0.5049, 0.5326], ["O", 0.3253, 0.2862, 0.7565], ["O", 0.6074, 0.2191, 0.266], ["Ta", 0.0842, 0.6188, 0.2841], ["Ta", 0.852, 0.4608, 0.4262], ["O", 0.9064, 0.0444, 0.9208], ["O", 0.392, 0.5092, 0.6643], ["O", 0.126, 0.2268, 0.3047], ["Ta", 0.6103, 0.6062, 0.1059], ["Ta", 0.3748, 0.2162, 0.6192], ["O", 0.8757, 0.6195, 0.9275], ["Ta", 0.0801, 0.0706, 0.9182], ["O", 0.1376, 0.9136, 0.9096], ["O", 0.2364, 0.7227, 0.0226], ["Ta", 0.8029, 0.4873, 0.8793], ["O", 0.483, 0.179, 0.4723], ["O", 0.7814, 0.3826, 0.2897], ["O", 0.9408, 0.351, 0.5077], ["O", 0.2654, 0.6085, 0.8409], ["O", 0.0709, 0.7071, 0.8471], ["Ta", 0.2077, 0.3674, 0.2607], ["O", 0.013, 0.9815, 0.3158], ["O", 0.7401, 0.1909, 0.0577], ["O", 0.1226, 0.4651, 0.1721], ["O", 0.7083, 0.0476, 0.4311], ["O", 0.2766, 0.8308, 0.4173], ["Ta", 0.3717, 0.8881, 0.3081], ["O", 0.4327, 0.6104, 0.0932], ["O", 0.3734, 0.8915, 0.1366], ["O", 0.9537, 0.5506, 0.5603], ["Ta", 0.7526, 0.2386, 0.2187], ["Ta", 0.1499, 0.7997, 0.5363], ["O", 0.0556, 0.0377, 0.7481], ["O", 0.4602, 0.0837, 0.6647], ["O", 0.7981, 0.7052, 0.6929], ["O", 0.1963, 0.3921, 0.9115], ["O", 0.8443, 0.3631, 0.9705], ["O", 0.0538, 0.2546, 0.6628], ["O", 0.9393, 0.0829, 0.5125], ["Ta", 0.3133, 0.4615, 0.8013], ["O", 0.8177, 0.8512, 0.0199], ["Ta", 0.5679, 0.0433, 0.5069], ["La", 0.0837, 0.5647, 0.9836], ["O", 0.9485, 0.4564, 0.7826], ["Ta", 0.586, 0.1017, 0.9992], ["O", 0.7083, 0.4421, 0.7521], ["Ta", 0.6883, 0.3038, 0.6594], ["O", 0.5657, 0.5197, 0.2388], ["O", 0.6715, 0.1317, 0.6361], ["O", 0.4218, 0.5495, 0.43], ["Ta", 0.2155, 0.7812, 0.8434], ["O", 0.1262, 0.9587, 0.5262], ["O", 0.7731, 0.6006, 0.4576], ["Ta", 0.6174, 0.0131, 0.7513], ["O", 0.7395, 0.9266, 0.7854], ["O", 0.5267, 0.9964, 0.8926], ["O", 0.2288, 0.6492, 0.5392], ["O", 0.5728, 0.7641, 0.0509], ["O", 0.3485, 0.3431, 0.5064], ["O", 0.0838, 0.0679, 0.0899], ["O", 0.2546, 0.2774, 0.1164], ["Ta", 0.8693, 0.7023, 0.5574], ["O", 0.364, 0.4153, 0.258], ["O", 0.4115, 0.4078, 0.9181], ["Ta", 0.0757, 0.0995, 0.6038], ["O", 0.6747, 0.1459, 0.8636], ["O", 0.5869, 0.9212, 0.6143], ["O", 0.8518, 0.1388, 0.285], ["O", 0.4878, 0.9625, 0.3851], ["O", 0.2606, 0.0161, 0.276], ["O", 0.9591, 0.5187, 0.3234], ["O", 0.7935, 0.9096, 0.2588], ["O", 0.3817, 0.8142, 0.8837]]}, "structure_after_r2scan": {"lattice_angstrom": [[11.622, 0.058, -0.187], [0.058, 11.773, -0.176], [-0.187, -0.176, 11.591]], "sites_fractional": [["La", 0.9015, 0.817, 0.8377], ["O", 0.5337, 0.3133, 0.6436], ["Ta", 0.1197, 0.0753, 0.2478], ["O", 0.6157, 0.9897, 0.1056], ["Ta", 0.4052, 0.5881, 0.2759], ["O", 0.8525, 0.8538, 0.4719], ["O", 0.715, 0.3696, 0.5133], ["Ta", 0.8619, 0.9904, 0.3917], ["O", 0.4579, 0.1916, 0.0027], ["O", 0.233, 0.1463, 0.5681], ["O", 0.2276, 0.1408, 0.9085], ["Ta", 0.7111, 0.851, 0.1276], ["O", 0.2502, 0.6318, 0.2613], ["O", 0.1772, 0.4573, 0.6568], ["O", 0.6683, 0.5232, 0.9894], ["Ta", 0.8486, 0.2038, 0.9105], ["Ta", 0.3079, 0.2727, 0.9606], ["Ta", 0.3821, 0.7647, 0.0454], ["La", 0.5292, 0.3577, 0.3984], ["Ta", 0.0189, 0.4124, 0.6519], ["O", 0.726, 0.6919, 0.1798], ["O", 0.0112, 0.7688, 0.6224], ["O", 0.1834, 0.463, 0.3927], ["O", 0.8261, 0.2527, 0.7605], ["O", 0.0601, 0.7226, 0.4049], ["O", 0.4538, 0.7416, 0.2924], ["O", 0.2267, 0.8126, 0.6947], ["O", 0.0106, 0.2261, 0.9271], ["O", 0.0277, 0.6656, 0.1557], ["Ta", 0.2932, 0.5046, 0.5342], ["O", 0.33, 0.2847, 0.7518], ["O", 0.6102, 0.2182, 0.2644], ["Ta", 0.0842, 0.6103, 0.288], ["Ta", 0.8534, 0.4621, 0.4282], ["O", 0.9066, 0.0473, 0.9206], ["O", 0.3933, 0.505, 0.6684], ["O", 0.1294, 0.2296, 0.2979], ["Ta", 0.6074, 0.6064, 0.1111], ["Ta", 0.3745, 0.2174, 0.611], ["O", 0.874, 0.6175, 0.9274], ["Ta", 0.0777, 0.0718, 0.9194], ["O", 0.124, 0.9087, 0.9058], ["O", 0.2278, 0.721, 0.0266], ["Ta", 0.8004, 0.485, 0.8856], ["O", 0.4802, 0.1793, 0.464], ["O", 0.7813, 0.3814, 0.2909], ["O", 0.9394, 0.3517, 0.513], ["O", 0.2694, 0.6062, 0.8461], ["O", 0.0697, 0.6984, 0.8435], ["Ta", 0.2102, 0.3658, 0.2555], ["O", 0.0153, 0.9851, 0.3158], ["O", 0.7408, 0.188, 0.0567], ["O", 0.1211, 0.4593, 0.1675], ["O", 0.7108, 0.0482, 0.4248], ["O", 0.2733, 0.8314, 0.4245], ["Ta", 0.3665, 0.8853, 0.3163], ["O", 0.4288, 0.6084, 0.0982], ["O", 0.3625, 0.8876, 0.1462], ["O", 0.9493, 0.5506, 0.5671], ["Ta", 0.7544, 0.2377, 0.2196], ["Ta", 0.1508, 0.7982, 0.5413], ["O", 0.0563, 0.0473, 0.7497], ["O", 0.4655, 0.0889, 0.6547], ["O", 0.7962, 0.718, 0.6818], ["O", 0.197, 0.3894, 0.9029], ["O", 0.8424, 0.3647, 0.9791], ["O", 0.0586, 0.2584, 0.6675], ["O", 0.9412, 0.0879, 0.512], ["Ta", 0.316, 0.4606, 0.8031], ["O", 0.8032, 0.8495, 0.0097], ["Ta", 0.5722, 0.049, 0.5011], ["La", 0.0828, 0.5612, 0.9817], ["O", 0.9489, 0.454, 0.79], ["Ta", 0.5872, 0.0998, 0.993], ["O", 0.7057, 0.4461, 0.7533], ["Ta", 0.6895, 0.3084, 0.6573], ["O", 0.5669, 0.5238, 0.2437], ["O", 0.676, 0.1376, 0.6308], ["O", 0.4219, 0.5466, 0.4347], ["Ta", 0.2096, 0.7784, 0.8489], ["O", 0.123, 0.9547, 0.5379], ["O", 0.7758, 0.6039, 0.4499], ["Ta", 0.627, 0.0179, 0.7432], ["O", 0.7552, 0.9393, 0.7724], ["O", 0.5376, 0.9926, 0.8796], ["O", 0.2337, 0.6491, 0.5404], ["O", 0.5638, 0.7621, 0.0578], ["O", 0.3451, 0.3423, 0.5015], ["O", 0.0946, 0.0622, 0.0904], ["O", 0.2592, 0.2792, 0.11], ["Ta", 0.8714, 0.7072, 0.551], ["O", 0.366, 0.4157, 0.2574], ["O", 0.4122, 0.4051, 0.9216], ["Ta", 0.0773, 0.103, 0.6052], ["O", 0.6748, 0.1487, 0.8613], ["O", 0.5935, 0.9277, 0.6039], ["O", 0.854, 0.1396, 0.2873], ["O", 0.4885, 0.9604, 0.3844], ["O", 0.2608, 0.0171, 0.289], ["O", 0.9623, 0.5103, 0.3276], ["O", 0.7971, 0.9135, 0.251], ["O", 0.3738, 0.8147, 0.8966]]}, "run_times": ["r²SCAN and HSE06 on the channel's crystal in our DFT code (4 atoms): 11 s on 16 vCPUs (Intel Xeon).", "melt, quench and vibrations of the glass with PET-MAD, 6 runs (102 atoms): 1,970 to 2,643 s each on 4 vCPUs (AMD EPYC).", "r²SCAN relaxation of the glass in our DFT code, 6 runs (102 atoms): 142 to 890 s each on 16 vCPUs (AMD EPYC, Intel Xeon).", "levels of the glass in our DFT code, once with HSE06 and twice with dielectric-dependent PBE0, 6 runs (102 atoms): 246 to 553 s each on 16 vCPUs (AMD EPYC).", "melt and quench of the insulator on the channel with PET-MAD, 10 runs (279 atoms): 1,236 to 3,667 s each on 16 vCPUs (AMD EPYC).", "r²SCAN relaxation of the stack in our DFT code, 10 runs (369 atoms): 382 to 1,884 s each on 16 vCPUs (AMD EPYC, Intel Xeon)."]}